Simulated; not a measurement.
{"formula": "Na2Ag2TiS4", "space_group": "I-42m", "property": "refractive index and optical absorption", "method": {"name": "r²SCAN+rVV10 by independent particles, moved to HSE06's gap, without excitons, local fields, phonons or spin–orbit coupling", "program": "dft", "known_error": "In our tests on 54 crystals with direct gaps over 1.2 eV, it missed the refractive index measured below the gap by 3% on average, while Abbe numbers were about a quarter too high, and absorption near the edge was often only half the measured."}, "notes": ["The onsets share the error of HSE06's gap. In our tests on nine compounds of Cu with an early transition metal, HSE06 was usually too wide, by 0.3 eV on average, and in two such oxides of Ag it was within 0.25.", "Coordinates of k are in the reciprocal axes of the conventional cell.", "The remaining notes are on the crystal's structure and ground state.", "r²SCAN+rVV10 puts Cu's and Ag's filled d levels too high, so such a compound's gap is typically 0.6 to 1.1 eV too narrow, and can close."], "structure": {"cell": {"a": 6.046, "c": 11.919}, "sites": [["Na", "4e", 0, 0, 0.2925], ["Ag", "4c", 0, 0.5, 0], ["Ti", "2a", 0, 0, 0], ["S", "8i", 0.2131, 0.2131, 0.1148]], "relaxed_in": "r²SCAN+rVV10", "starting_structure": "a calculated one, made by putting other elements into a structure from the Materials Project or the Crystallography Open Database and relaxing it with the learned potential PET-OMat"}, "values": {"refractive_index_at_long_wavelengths": 2.18, "electronic_permittivity": 4.77, "refractive_index_at_589_nm": 2.33, "refractive_index_at_589_nm_by_polarisation": {"across c": 2.37, "along c": 2.22}, "birefringence_at_long_wavelengths": 0.124, "birefringence_at_589_nm": 0.15, "abbe_number": 10, "onset_of_direct_absorption_at_1_per_μm_eV": 3.01, "onset_above_band_gap_eV": 0.28, "onset_of_direct_absorption_at_10_per_μm_eV": 3.45, "direct_absorption_at_589_nm_per_μm": 0, "efficiency_of_an_ideal_solar_cell_0.5_μm_thick_by_direct_absorption_percent": 4.1}, "ground_state": {"method": "r²SCAN+rVV10", "program": "dft", "energy_above_hull_meV_per_atom": 27, "magnetic_order": "none"}, "notes_on_the_results": {"notes": ["Every transition is moved up by 0.81 eV, which makes the least direct gap 2.84 eV, as in HSE06. The band gap in HSE06 is 2.72 eV, and without phonons nothing is absorbed between the two.", "The transition across r²SCAN+rVV10's least direct gap, at the zone-boundary point k = (0.5, 0.5, 0), is forbidden or nearly so: its Kane energy 2|p|²/m is under 0.01 eV. The first transition at that point whose mean Kane energy is 1 eV or more lies 2.00 eV higher.", "Some polarisation reaches 1 per μm at 2.99 eV, and at 3.26 eV all of them do, a spread of 0.27 eV. By axis, it is first reached at 3.26 eV across c and 2.99 eV along c.", "Up to 10 eV, the mean ε₂, smoothed by 0.1 eV, has peaks of 5.0 at 4.1 eV, 6.3 at 5.1 eV, 4.5 at 7.1 eV and 4.8 at 8.3 eV.", "Sunlight (AM1.5G) offers 3.8 mA/cm² above the band gap of 2.72 eV, of which a film 500 nm thick on a mirror, with no reflection at its front, absorbs 1.9 by direct transitions. With only the radiative loss of a perfect absorber with that gap, a film's efficiency would be 4.1%."]}, "run_times": {"this_property": ["HSE06 single point with band energies (9 atoms, 75 k-points, bands at 5 k-points): 23 s on 16 vCPUs (AMD EPYC).", "r²SCAN+rVV10 single point with independent-particle optics (9 atoms, 75 k-points, 92 bands, k·p interpolation between the k-points): 60 s on 4 vCPUs (Intel Xeon).", "r²SCAN+rVV10 single point with independent-particle optics (9 atoms, 75 k-points, 1 k-point for the optics, 21 empty bands): 40 s on 4 vCPUs (Intel Xeon).", "Together these used 13 vCPU-minutes."]}}